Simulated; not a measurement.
{"molecule": "Ta(NtBu)(NMe2)", "what": "The cross section and rate for the ionisation of (tert-butylimido)(dimethylamido)tantalum by electrons, with its polarisability, in the gas", "formula": "C6H15N2Ta", "ligands": {"NtBu": "tert-butylimido", "NMe2": "dimethylamido"}, "about": "Each species is calculated as one molecule in vacuum, in its lowest form found. Molecules are chosen to fill series, and some have never been made.", "series": ["The ions of M(NtBu)(NMe2), in the gas", "The ions of Ta(NtBu)X, in the gas", "The ions of Ta(NtBu)(NMe2)ₙ, in the gas"], "method": {"structure": "The lowest form found of the neutral, a singlet, from starts that the learned potential OrbMol-v2 proposed. It was relaxed in ωB97X-D3(BJ), in PySCF.", "cross_section": "The binary-encounter-Bethe (BEB) model of Kim and Rudd (Phys. Rev. A 50, 3954), a formula with no fitted constant, on the binding and kinetic energies of Hartree–Fock orbitals from PySCF 2.15.1. Those are in def2-TZVP. The level with the largest share (87%) of the orbital that ωB97X-D3(BJ)'s ion lacks is moved to ωB97M-V's vertical ionisation energy, as is any that lies above that, and the others keep Hartree–Fock's energies, which are often too deep. The rates depend strongly on those levels, so they're rougher than the peak. It's the total over all the ions that a collision gives, but leaves out excitation followed by autoionisation. Orbitals of like energies are listed together. Atoms beyond Ne have that basis uncontracted, and SBKJC core potentials, after Huo and Kim (Chem. Phys. Lett. 319, 576). Ionisation from those cores is left out.", "on_G₀W₀'s_levels": "The same sum, on ωB97X-D3(BJ)'s orbitals in that basis, with their binding energies from PySCF's G₀W₀ (density-fitted, by analytic continuation), and with no level moved. Each estimates a band of the photoelectron spectrum, without spin–orbit coupling, though beyond about 20 eV a real band often breaks up into satellites. Levels that DFT puts deeper than 40 eV only keep DFT's energies, and are marked so. A level's make-up is Löwdin's, in the free atoms' orbitals. Each spin has levels of its own, which only roughly stand for the ion's multiplets.", "dipole_and_polarisability": "ωB97M-V without its VV10 term, in PySCF, with all electrons in x2c-TZVPPall and diffuse functions. The polarisability is the electronic part alone, from the dipole in small static fields."}, "checks_against_measurements": ["On 1 measured peak cross section of a transition metal's compound, BEB on Hartree–Fock's levels is off by 0.30 Å² (2.0%), but that is too few to judge. BEB on G₀W₀'s levels is off by 9.7%.", "The rates, and the cross sections away from the peak, aren't checked.", "On 23 measured first photoelectron bands of transition metals' compounds (mostly closed shells), G₀W₀ is off by a mean of 0.25 eV (2.6%) and at most 0.7 eV, which passes the limit of 5% that was set beforehand. Their deeper levels aren't checked.", "On 16 measured polarisabilities (of hydrides, halides, three metallocenes and OsO4), ωB97M-V is off by a mean of 0.31 Å³ (3.6%), which passes the limit of 6% that was set beforehand, as do its trends. It had no case like this one, so this counts as unchecked."], "vertical_ionisation_energy_eV": {"ωB97M-V": 6.22, "PBE0-D3(BJ)": 5.96, "r²SCAN-D4": 5.89, "B2GP-PLYP-D3(BJ)": 6.02}, "Hartree–Fock_orbitals_[binding_eV,kinetic_eV,electrons]": [[7.4, 21.8, 2, "moved to the ionisation energy"], [10.0, 39.9, 4], [10.3, 39.2, 2], [12.8, 33.2, 4], [13.3, 40.4, 4], [13.7, 28.4, 2], [14.5, 30.0, 4], [14.6, 26.7, 2], [15.2, 27.5, 2], [16.1, 27.1, 4], [16.5, 32.5, 2], [16.9, 33.1, 2], [17.3, 26.3, 2], [17.7, 30.1, 2], [19.6, 41.1, 2], [23.0, 40.3, 2], [25.1, 34.7, 4], [26.2, 46.7, 2], [26.4, 37.9, 2], [31.0, 42.1, 2], [32.5, 47.6, 2], [49.2, 46.6, 4], [50.0, 45.3, 2], [88.2, 35.9, 2], [305.7, 435.9, 12], [422.8, 601.9, 4]], "BEB_cross_section_Å²": {"8 eV": 0.947, "10 eV": 1.89, "12 eV": 3.27, "15 eV": 5.7, "20 eV": 11.1, "30 eV": 18.8, "50 eV": 24.8, "70 eV": 26.0, "100 eV": 25.1, "200 eV": 19.7, "500 eV": 11.5, "1000 eV": 6.97}, "its_peak": {"eV": 71, "Å²": 26.0}, "BEB_rate_coefficient_for_Maxwellian_electrons_m³_per_s": {"kT = 2 eV": {"value": 2.4e-15, "with_the_methods'_highest_and_lowest_ionisation_energies": [2.4e-15, 3e-15]}, "kT = 3 eV": {"value": 1.1e-14, "with_the_methods'_highest_and_lowest_ionisation_energies": [1.1e-14, 1.3e-14]}, "kT = 5 eV": {"value": 4.8e-14, "with_the_methods'_highest_and_lowest_ionisation_energies": [4.8e-14, 5.2e-14]}, "kT = 10 eV": {"value": 2e-13, "with_the_methods'_highest_and_lowest_ionisation_energies": [2e-13, 2.1e-13]}}, "on_G₀W₀'s_levels": {"G₀W₀_levels_[binding_eV,kinetic_eV,electrons,make-up]": [[6.2, 21.1, 2, "56% Ta 6s, 33% Ta 5d"], [9.1, 41.4, 4, "57% N 2p, 20% Ta 5d"], [9.3, 40.7, 2, "52% N 2p, 25% Ta 5d"], [12.0, 33.9, 4, "62% C 2p, 27% H 1s"], [12.1, 41.4, 2, "35% N 2p, 32% C 2p"], [12.3, 41.9, 2, "34% C 2p, 30% N 2p"], [12.9, 29.1, 2, "57% C 2p, 42% H 1s"], [13.6, 30.5, 4, "55% C 2p, 34% H 1s"], [13.7, 27.3, 2, "58% C 2p, 35% H 1s"], [14.3, 28.1, 2, "59% C 2p, 37% H 1s"], [15.0, 27.8, 4, "66% C 2p, 24% H 1s"], [15.1, 33.9, 2, "48% C 2p, 20% H 1s"], [15.6, 34.3, 2, "46% C 2p, 27% N 2p"], [15.9, 26.7, 2, "52% C 2p, 25% H 1s"], [16.2, 30.4, 2, "47% C 2p, 23% H 1s"], [17.4, 41.6, 2, "30% C 2p, 22% H 1s"], [20.4, 41.4, 2, "31% H 1s, 23% C 2s"], [22.1, 35.6, 4, "48% C 2s, 32% H 1s"], [22.4, 48.0, 2, "32% N 2s, 24% C 2s"], [23.3, 38.3, 2, "47% C 2s, 30% H 1s"], [26.3, 42.5, 2, "48% C 2s, 21% N 2s"], [27.7, 48.3, 2, "43% N 2s, 26% C 2s"], [44.7, 46.2, 6, "96% Ta 5p", "DFT's"], [79.0, 36.4, 2, "97% Ta 5s", "DFT's"], [279.8, 435.5, 12, "99% C 1s", "DFT's"], [391.7, 601.3, 4, "100% N 1s", "DFT's"]], "BEB_cross_section_Å²": {"8 eV": 0.964, "10 eV": 2.26, "12 eV": 3.86, "15 eV": 7.13, "20 eV": 13.5, "30 eV": 22.1, "50 eV": 28.5, "70 eV": 29.5, "100 eV": 28.2, "200 eV": 22.0, "500 eV": 12.7, "1000 eV": 7.68}, "its_peak": {"eV": 68, "Å²": 29.5}, "BEB_rate_coefficient_for_Maxwellian_electrons_m³_per_s": {"kT = 2 eV": 2.8e-15, "kT = 3 eV": 1.3e-14, "kT = 5 eV": 5.8e-14, "kT = 10 eV": 2.4e-13}, "agreement": "Its first level, at 6.22 eV, is 1% above ωB97M-V's vertical ionisation energy without its spin–orbit shift. Its peak is 13% above that on Hartree–Fock's levels, and its rate at kT = 3 eV is 19% above theirs."}, "in_ωB97M-V": {"dipole_moment_D": 2.38, "mean_polarisability_Å³": 25.3}, "atoms_in_ωB97X-D3(BJ)_Å": "Ta 0.000 0.000 0.000; C 3.534 0.582 -1.575; C 2.215 0.219 -2.273; C 1.776 1.355 -3.208; C 2.378 -1.085 -3.066; N 1.196 0.028 -1.267; H 3.420 1.510 -0.994; H 4.339 0.728 -2.312; H 3.832 -0.220 -0.882; H 2.528 1.525 -3.997; H 1.647 2.292 -2.643; H 0.816 1.108 -3.684; H 1.428 -1.359 -3.550; H 2.672 -1.906 -2.394; H 3.150 -0.974 -3.845; C 0.695 2.990 0.651; N -0.025 1.750 0.843; C -1.010 1.792 1.919; H 0.005 3.816 0.400; H 1.414 2.874 -0.171; H 1.248 3.275 1.565; H -0.539 1.996 2.897; H -1.789 2.551 1.731; H -1.531 0.816 2.013", "run_times": ["ωB97X-D3(BJ) relaxations of a neutral species, with its vibrations, and its single points in four functionals and with spin–orbit coupling, and its ions at that structure, its Hartree–Fock orbitals and its dipole in small fields, in PySCF (24 atoms): 4,287 s on 16 vCPUs (Intel Xeon).", "ωB97X-D3(BJ) single points of a neutral and its cation, with the neutral's Hartree–Fock orbitals and G0W0 levels, in PySCF (24 atoms): 589 s on 16 vCPUs (AMD EPYC)."]}